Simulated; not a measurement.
{"formula": "YCo4Sb2", "space_group": "P4_2/mnm", "property": "magnetic ground state among collinear orders", "method": {"name": "r²SCAN", "program": "dft", "known_error": "On metals of V to Ni other than oxides and halides in our tests, it told rightly whether a magnet has a net moment or is an antiferromagnet in 82 of 96, made strong magnets' net moments 14% too large on average, and gave moments to 13 of 22 that have no magnetic order. Its competing phases and elements may have used any of our builds. Put on one zero, their energies agreed within 0.13 meV per atom in nine of ten, but about one magnetic run in fifty ended in another state."}, "notes": ["The moments are spins alone, and a site's is that within a sphere whose radius is about 0.4 of its atom's shortest bond.", "The values with spin–orbit coupling rest on a further run, with no atom moved and the spins started along c. All the others leave it out.", "Moments that are too large can reverse the polarisation's sign, as they do in iron.", "r²SCAN puts the magnetic metals Cr, Fe and Co too low in energy beside many of their compounds, so one that has been made can seem unstable, most of all where that element is among its competing phases.", "In our tests r²SCAN made most magnetic metals' net moments too large, a few by over half. A weak moment can be several times too large, and even a large one may not be real."], "caution": "Some of these results are doubtful; see the notes after them.", "structure": {"cell": {"a": 7.571, "c": 4.053}, "sites": [["Y", "2a", 0, 0, 0], ["Co", "8i", 0.1317, 0.587, 0], ["Sb", "4f", 0.2835, 0.2835, 0]], "relaxed_in": "r²SCAN", "starting_structure": "a guess, made by putting other elements into a known structure and scaling its cell"}, "values": {"magnetic_order": "ferromagnetic", "kind_of_order_is_decided_in_this_method": true, "net_moment_μB_per_formula_unit": 6.23, "magnetisation_T": 0.63, "site_moments_μB": {"Co": 1.69}, "spin_polarisation_at_fermi_level_percent": -46, "with_spin_orbit": {"sizes_of_spin_moments_μB": {"Co": 1.68}, "net_spin_moment_μB_per_formula_unit": 6.22}, "without_it_on_the_same_k_points": {"sizes_of_spin_moments_μB": {"Co": 1.68}, "net_spin_moment_μB_per_formula_unit": 6.22}, "list_of_orders": [{"order": "parallel spins", "energy_meV_per_magnetic_atom": 0}, {"order": "spins opposed in none of the Co–Co pairs at 2.39 Å, none at 2.64 Å, half at 3.01 Å and half at 4.88 Å", "energy_meV_per_magnetic_atom": 22}, {"order": "spins opposed in none of the Co–Co pairs at 2.39 Å, none at 2.64 Å, all at 3.01 Å and all at 4.88 Å", "energy_meV_per_magnetic_atom": 31}, {"order": "spins opposed in none of the Co–Co pairs at 2.39 Å, half at 2.64 Å, none at 3.01 Å and none at 4.88 Å", "energy_meV_per_magnetic_atom": 88}, {"order": "spins opposed in all of the Co–Co pairs at 2.39 Å, half at 2.64 Å, none at 3.01 Å and none at 4.88 Å (1.3 μB on Co)", "energy_meV_per_magnetic_atom": 131}]}, "ground_state": {"method": "r²SCAN", "program": "dft", "energy_above_hull_meV_per_atom": 227}, "notes_on_the_results": {"notes": ["By their coarse meshes of k-points, the list's energies can be several meV off.", "The polarisation is averaged over about 0.1 eV, and is negative since it favours the minority spin.", "This is the lowest state found from 19 collinear starts. The list's distances and energies, per Co, are from rougher runs with fewer k-points, on the structure relaxed from parallel spins. With the two compared states relaxed and with the full k-points, the best other state lies 13.1 meV per Co higher. The list leaves out further states, from +89 up.", "The best other state, which lay at +22 meV per Co in the rougher runs, has relaxed into a structure that differs from the ground state's by a strain of up to 1.8% and shifts of up to 0.07 Å. A start with parallel spins that is relaxed from there reaches no clearly lower form."]}}